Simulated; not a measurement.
{"formula": "CdC7H2O6·3H2O", "space_group": "P1", "property": "Pockels effect", "method": {"name": "r²SCAN perturbation theory for χ⁽²⁾, the Raman tensors, the Born charges and the vibrations at Γ, in a clamped cell at 0 K and at low optical frequency", "program": "The DFT code, with our own scripts for combining those by Veithen, Gonze and Ghosez's formula", "known_error": "In our tests on ten bulk crystals with gaps over 1.5 eV in r²SCAN, a main entry was typically 16% from the measured one and 0.6 to 1.3 times it, but three or four times off against films of AlN and GaN, and other entries were rougher."}, "notes": ["r is in Voigt's notation, with x along a and y in the plane of a and b. Symmetry gives the entries that aren't listed, and all change sign in the inverted crystal.", "Each largest value is over all polarisations of the light and directions of the field. The field's sense, which isn't given, is the one that makes r positive, and its parts' signs follow that.", "A field E changes the refractive index n by −n³rE/2.", "The groups that contain hydrogen are held in one orientation here. In a real crystal such groups often turn or are disordered, which can average their share of the effect away.", "The electrons' and the ions' parts are given for the six largest entries only.", "The remaining notes are on the crystal's structure and ground state.", "The gap in r²SCAN is typically 20 to 30% too narrow, by our tests."], "values": {"largest_r_pm_per_V": 2.26, "largest_n3r_pm_per_V": 12.1, "largest_n3r_over_the_permittivity_along_the_field_pm_per_V": 2.2, "of_the_largest_r": {"light_polarised": "at θ = 23° from z and φ = −49° from x", "field": "at θ = 25° from z and φ = −85° from x", "electrons_part_pm_per_V": 1.34, "ions_part_pm_per_V": 0.92, "clamped_permittivity_along_the_field": 6.03, "vibrations_that_give_most": [{"frequency_cm-1": 111, "part_pm_per_V": 1.45, "kinetic_energy": "70% on O, 16% on C and 13% on Cd"}, {"frequency_cm-1": 81, "part_pm_per_V": -0.69, "kinetic_energy": "63% on O, 18% on Cd and 14% on C"}]}, "of_the_largest_n3r": {"light_polarised": "at θ = 22° from z and φ = −28° from x", "field": "at θ = 23° from z and φ = −85° from x", "refractive_index": 1.762, "r_pm_per_V": 2.2, "electrons_part_pm_per_V": 1.34, "ions_part_pm_per_V": 0.87, "vibrations_that_give_most": [{"frequency_cm-1": 111, "part_pm_per_V": 1.09, "kinetic_energy": "70% on O, 16% on C and 13% on Cd"}, {"frequency_cm-1": 81, "part_pm_per_V": -0.48, "kinetic_energy": "63% on O, 18% on Cd and 14% on C"}]}, "of_the_largest_n3r_over_the_permittivity": {"light_polarised": "at θ = 21° from z and φ = −32° from x", "field": "at θ = 49° from z and φ = −102° from x", "refractive_index": 1.757, "r_pm_per_V": 1.98, "electrons_part_pm_per_V": 0.97, "ions_part_pm_per_V": 1.01, "clamped_permittivity_along_the_field": 4.88, "vibrations_that_give_most": [{"frequency_cm-1": 111, "part_pm_per_V": 0.75, "kinetic_energy": "70% on O, 16% on C and 13% on Cd"}, {"frequency_cm-1": 81, "part_pm_per_V": -0.35, "kinetic_energy": "63% on O, 18% on Cd and 14% on C"}]}, "r_pm_per_V": {"r33": -1.55, "r22": 1.35, "r13": 1.25, "r53": -0.96, "r32": 0.88, "r23": 0.77, "r43": 0.73, "r21": 0.55, "r61": -0.4, "r62": -0.4, "r11": 0.31, "r41": 0.3, "r12": -0.29, "r51": -0.15, "r63": 0.14, "r52": 0.06, "r42": -0.06, "r31": 0.03}, "electrons_parts_pm_per_V": {"r33": -1.33, "r22": 0.71, "r13": 0.0, "r53": -0.22, "r32": 0.16, "r23": 0.13}, "ions_parts_pm_per_V": {"r33": -0.23, "r22": 0.64, "r13": 1.25, "r53": -0.74, "r32": 0.72, "r23": 0.64}, "refractive_indices_for_light_polarised": {"at θ = 70° from z and φ = −126° from x": 1.479, "at θ = 82° from z and φ = 141° from x": 1.734, "at θ = 22° from z and φ = 30° from x": 1.797}}, "structure": {"cell": {"a": 5.35, "b": 6.273, "c": 8.14, "alpha": 97.94, "beta": 105.17, "gamma": 110.21}, "sites": [["Cd", "1a", -0.007, -0.0023, -0.0055], ["H", "1a", 0.0272, 0.4537, 0.5023], ["H", "1a", 0.0797, 0.4461, 0.9478], ["H", "1a", 0.3439, 0.1763, 0.7416], ["H", "1a", 0.3877, 0.1772, 0.559], ["H", "1a", 0.3712, 0.755, 0.8259], ["H", "1a", 0.4959, 0.5662, 0.7884], ["H", "1a", 0.6671, 0.9651, 0.5878], ["H", "1a", 0.7989, 0.292, 0.7973], ["C", "1a", 0.2953, 0.8219, 0.2544], ["C", "1a", 0.5007, 0.724, 0.3416], ["C", "1a", 0.6772, 0.8168, 0.5097], ["C", "1a", 0.6815, 0.2567, 0.1595], ["C", "1a", 0.6944, 0.4524, 0.2962], ["C", "1a", 0.8804, 0.5347, 0.4622], ["C", "1a", 0.8811, 0.7252, 0.5816], ["O", "1a", 0.0524, 0.8097, 0.7366], ["O", "1a", 0.1384, 0.7182, 0.097], ["O", "1a", 0.3001, 1.0039, 0.3409], ["O", "1a", 0.4566, 0.2694, 0.681], ["O", "1a", 0.4712, 0.1684, 0.0223], ["O", "1a", 0.504, 0.5416, 0.2355], ["O", "1a", 0.5422, 0.7238, 0.8559], ["O", "1a", 0.8911, 0.2033, 0.1984], ["O", "1a", 0.9878, 0.2983, 0.8562]], "relaxed_in": "r²SCAN", "starting_structure": "a measured one from the Crystallography Open Database"}, "ground_state": {"method": "r²SCAN", "program": "dft", "energy_above_hull_meV_per_atom": 148, "magnetic_order": "none"}, "notes_on_the_results": {"notes": ["The electrons' response keeps r²SCAN's own gap, which is about 3.3 eV on its k-mesh, though a mesh can miss the band edges. The cell is clamped, as above its acoustic resonances, so the part that a piezoelectric strain adds is left out.", "An assumed error of 0.06 eV/Å² in the force constants could change the largest r by about 0.44 pm/V.", "An assumed error of 0.06 eV/Å² in the force constants could change the r in the largest n³r by about 0.34 pm/V.", "An assumed error of 0.06 eV/Å² in the force constants could change the r in the largest n³r over the permittivity by about 0.28 pm/V."]}, "run_times": {"this_property": ["r²SCAN DFPT Raman tensors and χ⁽²⁾ with their ground state (25 atoms, 18 k-points, 48-point k-mesh for the density and further k-points of its own for the field's response): 83 s on 16 vCPUs (AMD EPYC).", "r²SCAN DFPT Γ-point phonons, permittivity and Born charges with their ground state (25 atoms, 48 k-points, further k-points of its own for the field's response): 58 s on 16 vCPUs (AMD EPYC).", "Together these used 38 vCPU-minutes."]}}